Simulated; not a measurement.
{"formula": "Ba3(UO2)2(As2O7)(AsO4)2", "space_group": "C2/c", "property": "Bader charges", "method": {"name": "r²SCAN, with Bader's analysis of the density", "program": "our DFT code", "known_error": "In our tests on over 100 crystals, our DFT code's and VASP's mean charges of an element differed by 0.01 e in the median, and by about 0.3 e at most, in perchlorates, where our DFT code's match a calculation with all the electrons."}, "notes": ["Sites are numbered by element in the order of the structure's list, and are given only where an element's atoms differ by 0.05 e or more.", "A Bader charge is not an oxidation state: in a salt it's usually smaller, and in an alloy it also counts how the atoms share the space.", "Our own script averages the atoms' charges, and gives any maximum of the density on a bond between two like atoms of a non-metal or metalloid to those atoms.", "The values leave out spin–orbit coupling.", "The remaining notes are on the crystal's structure and ground state.", "Where empty 5f levels set the gap, that in r²SCAN can be far narrower than a hybrid functional's, and we haven't tested it against measurement.", "With spin–orbit coupling a gap in r²SCAN is usually too narrow, so it needn't be nearer the real one than the gap without."], "caution": "The crystal's structure or ground state is in some doubt; see the notes after the results.", "structure": {"cell": {"a": 19.189, "b": 9.636, "c": 9.636, "beta": 95.25}, "sites": [["Ba", "4e", 0, 0.1186, 0.25], ["Ba", "8f", 0.1321, 0.4586, 0.6053], ["U", "8f", 0.182, 0.0331, 0.0754], ["As", "8f", 0.0408, 0.2498, 0.9059], ["As", "8f", 0.1894, 0.2503, 0.3244], ["O", "4e", 0, 0.8222, 0.25], ["O", "8f", 0.0183, 0.3069, 0.4915], ["O", "8f", 0.0731, 0.0966, 0.9712], ["O", "8f", 0.0954, 0.3728, 0.8635], ["O", "8f", 0.1257, 0.2572, 0.1912], ["O", "8f", 0.1331, 0.0395, 0.7074], ["O", "8f", 0.1595, 0.1788, 0.4679], ["O", "8f", 0.212, 0.4141, 0.3696], ["O", "8f", 0.2321, 0.105, 0.9454], ["O", "8f", 0.2484, 0.3478, 0.7382]], "relaxed_in": "r²SCAN", "starting_structure": "a measured one from the Crystallography Open Database"}, "values": {"mean_charges_e": {"Ba": 1.71, "U": 3.08, "As": 2.8, "O": -1.18}, "charges_of_unlike_sites_e": {"O1": -1.26, "O2": -1.26, "O3": -1.23, "O4": -1.25, "O5": -1.28, "O6": -0.94, "O7": -1.24, "O8": -1.25, "O9": -0.93, "O10": -1.23}, "mean_basin_volumes_Å3": {"Ba": 25.5, "U": 14.8, "As": 7.7, "O": 15.9}}, "ground_state": {"method": "r²SCAN", "program": "our DFT code", "energy_above_hull_meV_per_atom": 0, "magnetic_order": "none"}, "notes_on_the_results": {"notes": ["The remaining notes are on the crystal's structure and ground state.", "The ground state's band edges weren't searched for again with spin–orbit coupling, so its gap with that may be too wide."]}, "run_times": {"this_property": ["Our DFT code, r²SCAN single point with Bader charges (56 atoms, 48 k-points): 63 s on 16 vCPUs (AMD EPYC)."]}}